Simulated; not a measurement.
{"formula": "KEu(SO4)F", "space_group": "P-1", "property": "electric field gradients and quadrupole couplings", "method": {"name": "r²SCAN", "program": "dft", "known_error": "In our tests on 74 crystals, none a known magnet or with a U, 83 quadrupole couplings lay typically 10% from the measured ones, but small ones can be far off, and in four salts with nearly degenerate d orbitals Fe's Mössbauer splittings were mostly 1.6 to 3 times too large."}, "notes": ["The gradients are for atoms at rest. Vzz is the tensor's principal value of largest size. A coupling is the size of eQVzz/h, for the isotope's tabulated quadrupole moment Q (Stone, IAEA, INDC(NDS)-0833, 2021). A site's number counts its element's sites in the structure's order.", "Spin–orbit coupling is left out, which can move the gradients at and beside Eu. In our tests it moved some heavy elements' by next to nothing, and Bi's in Bi₂Se₃ by over half.", "We haven't compared a gradient at Eu with measurement, so the known error doesn't cover it.", "The gradients are those of the magnetic state, whose order, uneven filling of the orbitals or slight distortion can give a site a gradient or an asymmetry that the structure's symmetry forbids. Where it makes a site's atoms differ, the largest is given. An NQR line leaves out the hyperfine field of that order, which would split it.", "The remaining notes are on the crystal's structure and ground state.", "r²SCAN can make the volume of a compound of divalent Eu 5% too small.", "r²SCAN puts europium's filled 4f states too high, so the real gap may be much wider than r²SCAN's.", "r²SCAN can choose the wrong magnetic order, or give one to a crystal that really has none."], "caution": "Some of these results are doubtful; see the notes after them.", "values": {"sites": {"K": {"Vzz_1e21_V_per_m2": 2.07, "asymmetry": 0.94, "Vzz_axis": "at 82° to its shortest bond (to F)", "isotope": "39K", "quadrupole_coupling_size_MHz": 3.02, "highest_NQR_line_MHz": 1.72}, "Eu": {"Vzz_1e21_V_per_m2": -10.4, "asymmetry": 0.57, "isotope": "151Eu", "quadrupole_coupling_size_MHz": 227, "highest_NQR_line_MHz": 64.5}, "S": {"Vzz_1e21_V_per_m2": 0.72, "asymmetry": 0.82, "isotope": "33S", "quadrupole_coupling_size_MHz": 1.2, "highest_NQR_line_MHz": 0.664}, "O1": {"Vzz_1e21_V_per_m2": 13.2, "asymmetry": 0.15, "isotope": "17O", "quadrupole_coupling_size_MHz": 8.16, "highest_NQR_line_MHz": 2.44}, "O2": {"Vzz_1e21_V_per_m2": 13.7, "asymmetry": 0.11, "isotope": "17O", "quadrupole_coupling_size_MHz": 8.45, "highest_NQR_line_MHz": 2.53}, "O3": {"Vzz_1e21_V_per_m2": 13.5, "asymmetry": 0.03, "isotope": "17O", "quadrupole_coupling_size_MHz": 8.38, "highest_NQR_line_MHz": 2.51}, "O4": {"Vzz_1e21_V_per_m2": 13.6, "asymmetry": 0.05, "isotope": "17O", "quadrupole_coupling_size_MHz": 8.44, "highest_NQR_line_MHz": 2.53}, "F": {"Vzz_1e21_V_per_m2": -2.88, "asymmetry": 0.53}}}, "structure": {"cell": {"a": 5.265, "b": 7.218, "c": 7.518, "alpha": 111.96, "beta": 91.46, "gamma": 111.07}, "sites": [["K", "2i", 0.198, 0.3577, 0.1222], ["Eu", "2i", 0.4408, 0.9353, 0.7192], ["S", "2i", 0.1399, 0.3154, 0.63], ["O", "2i", 0.1604, 0.2273, 0.4217], ["O", "2i", 0.1589, 0.7679, 0.3529], ["O", "2i", 0.2498, 0.5567, 0.7147], ["O", "2i", 0.3003, 0.2508, 0.7428], ["F", "2i", 0.2486, 0.9857, 0.0062]], "relaxed_in": "r²SCAN", "starting_structure": "a calculated one from the Open Quantum Materials Database"}, "ground_state": {"method": "r²SCAN", "program": "dft", "energy_above_hull_meV_per_atom": 68, "magnetic_order": "ferromagnetic", "kind_of_order_is_decided_in_this_method": false}, "notes_on_the_results": {"notes": ["Where the asymmetry is near 1, Vzz's sign and axis say little.", "The remaining notes are on the crystal's structure and ground state.", "The magnetic order is undecided, since the lowest states are too close to rank with confidence.", "The gap depends on the order: in r²SCAN and on the same k-points, another state, with opposed spins and no net moment, has a gap that is 0.10 eV wider."]}, "run_times": {"this_property": ["r²SCAN single point with electric field gradients (16 atoms, 192 k-points, spin-polarised): 1.8 min on 16 vCPUs (Intel Xeon)."]}}